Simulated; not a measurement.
{"formula": "Pd9Pt2Zn", "space_group": "P4/mmm", "property": "Bader charges", "method": {"name": "r²SCAN, with Bader's analysis of the density", "program": "our DFT code", "known_error": "In our tests on over 100 crystals, our DFT code's and VASP's mean charges of an element differed by 0.01 e in the median, and by about 0.3 e at most, in perchlorates, where our DFT code's match a calculation with all the electrons."}, "notes": ["Sites are numbered by element in the order of the structure's list, and are given only where an element's atoms differ by 0.05 e or more.", "A Bader charge is not an oxidation state: in a salt it's usually smaller, and in an alloy it also counts how the atoms share the space.", "Our own script averages the atoms' charges, and gives any maximum of the density on a bond between two like atoms of a non-metal or metalloid to those atoms.", "Electrons between the atoms, as in an electride, count as an atom's unless the density has a maximum there.", "The values leave out spin–orbit coupling."], "caution": "The crystal's structure or ground state is in some doubt; see the notes after the results.", "structure": {"cell": {"a": 3.891, "c": 11.769}, "sites": [["Pd", "1a", 0, 0, 0], ["Pd", "2e", 0, 0.5, 0.5], ["Pd", "2g", 0, 0, 0.3301], ["Pd", "4i", 0, 0.5, 0.1623], ["Pt", "2h", 0.5, 0.5, 0.3334], ["Zn", "1c", 0.5, 0.5, 0]], "relaxed_in": "r²SCAN", "starting_structure": "a calculated one from the Alexandria database"}, "values": {"mean_charges_e": {"Pd": -0.01, "Pt": -0.23, "Zn": 0.58}, "charges_of_unlike_sites_e": {"Pd1": -0.16, "Pd2": 0.09, "Pd3": 0.06, "Pd4": -0.07}, "mean_basin_volumes_Å3": {"Pd": 14.8, "Pt": 16.9, "Zn": 11.1}}, "ground_state": {"method": "r²SCAN", "program": "our DFT code", "energy_above_hull_meV_per_atom": 13, "magnetic_order": "ferromagnetic", "kind_of_order_is_decided_in_this_method": false}, "notes_on_the_results": {"notes": ["The remaining notes are on the crystal's structure and ground state.", "The magnetic order is undecided, since the lowest states are too close to rank with confidence. DFT often gives a metal weak moments that the real one lacks, so this one's may not be real.", "Spin–orbit coupling takes the ground state's largest spin moment from 0.42 to 0.18 μB."]}, "run_times": {"this_property": ["Our DFT code, r²SCAN single point with Bader charges (12 atoms, 648 k-points, spin-polarised): 40 s on 16 vCPUs (AMD EPYC)."]}}